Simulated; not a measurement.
{"formula": "Ti2Co5SiB2", "space_group": "P4/mbm", "property": "magnetic ground state among collinear orders", "method": {"name": "r²SCAN", "program": "dft", "known_error": "On metals of V to Ni other than oxides and halides in our tests, it told rightly whether a magnet has a net moment or is an antiferromagnet in 82 of 96, made strong magnets' net moments 14% too large on average, and gave moments to 13 of 22 that have no magnetic order. Its competing phases and elements may have used any of our builds. Put on one zero, their energies agreed within 0.13 meV per atom in nine of ten, but about one magnetic run in fifty ended in another state."}, "notes": ["The moments are spins alone, and a site's is that within a sphere whose radius is about 0.4 of its atom's shortest bond.", "A label such as Co1 counts that element's sites, in the structure's order.", "The polarisation is averaged over about 0.1 eV.", "r²SCAN puts the magnetic metals Cr, Fe and Co too low in energy beside many of their compounds, so one that has been made can seem unstable, most of all where that element is among its competing phases.", "r²SCAN can give a metal moments that are too large, or that the real one lacks, and can choose the wrong order."], "caution": "Some of these results are doubtful; see the notes after them.", "values": {"magnetic_order": "ferromagnetic", "kind_of_order_is_decided_in_this_method": true, "net_moment_μB_per_formula_unit": 3.0, "magnetisation_T": 0.34, "site_moments_μB": {"Co1": 0.62, "Co2": 0.71}, "spin_polarisation_at_fermi_level_percent": 99, "whole_band_gap_of_the_insulating_spin_eV": 0.34, "list_of_orders": [{"order": "parallel spins", "energy_meV_per_magnetic_atom": 0}, {"order": "spins opposed in none of the Co1–Co2 pairs at 2.50 Å, none of the Co2–Co2 pairs at 2.70 Å and half of the Co1–Co1 pairs at 2.82 Å", "energy_meV_per_magnetic_atom": 14.7}, {"order": "spins opposed in none of the Co1–Co2 pairs at 2.50 Å, none of the Co2–Co2 pairs at 2.70 Å and all of the Co1–Co1 pairs at 2.82 Å", "energy_meV_per_magnetic_atom": 21}, {"order": "spins opposed in all of the Co1–Co2 pairs at 2.50 Å, all of the Co2–Co2 pairs at 2.70 Å and none of the Co1–Co1 pairs at 2.82 Å", "energy_meV_per_magnetic_atom": 39}]}, "structure": {"cell": {"a": 8.508, "c": 2.821}, "sites": [["Ti", "4g", 0.1763, 0.6763, 0], ["Co", "2c", 0, 0.5, 0.5], ["Co", "8j", 0.0672, 0.2141, 0.5], ["Si", "2a", 0, 0, 0], ["B", "4g", 0.3779, 0.8779, 0]], "relaxed_in": "r²SCAN", "starting_structure": "a calculated one from the Alexandria database"}, "ground_state": {"method": "r²SCAN", "program": "dft", "energy_above_hull_meV_per_atom": 55}, "notes_on_the_results": {"notes": ["By their coarse meshes of k-points, the list's energies can be several meV off.", "This is the lowest state found from 12 collinear starts. The list's distances and energies, per Co, are from rougher runs with fewer k-points, on the structure relaxed from parallel spins. With the two compared states relaxed and with the full k-points, the best other state of short period (spins opposed in none of the Co1–Co2 pairs at 2.50 Å, none of Co2–Co2 at 2.70 Å and all of Co1–Co1 at 2.82 Å) lies 15.7 meV per Co higher. An order that turns over less often, as with two layers up and two down, or unevenly, as with one spin in four, lies closer to parallel spins, at +12.0 meV per Co with the full k-points, but isn't counted as the best other state. The list leaves out further states, from +30 up.", "It is a half-metal, with its gap in the minority spin."]}}